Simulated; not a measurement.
{"formula": "CaAu10Zn2", "space_group": "Fmmm", "property": "optical response and colour of a metal", "method": {"name": "r²SCAN", "program": "dft", "known_error": "In our tests on 21 metals, its reflectance near 633 nm missed the measured one by 4 percentage points in the median, but by 19 to 28 in copper, TiN and AuAl₂, and in an earlier test by 38 in VN."}, "notes": ["The spectrum is that of independent particles, without local fields or spin–orbit coupling. The free electrons' damping isn't calculated, but taken as 0.1 eV. The transitions between bands are smeared by 0.1 eV, and their lifetimes, which would smooth peaks and dips, are left out.", "A reflectance is a flat surface's at normal incidence, and the colour is that of its mirror reflection in daylight. They and ε are means over polarisations. The film is free-standing and has that mean ε, and the sunlight is AM1.5G. The sphere is far smaller than the wavelength, and a value for a range is a mean over photon energy.", "r²SCAN puts the filled d bands of Au too high, so any transitions from them begin too low, in a true metal by some tenths of an eV.", "The lowest plasmon is taken as the first energy at which ε₁ rises through zero with an ε₂ under 2, or under 5 if that zero is sharp."], "values": {"unscreened_plasma_energy_of_free_electrons_eV": 5.39, "least_unscreened_plasma_energy_over_polarisations_eV": 5.1, "polarisation_of_plasmon_and_onset": "none, as they are those of the mean ε", "lowest_plasmon_eV": null, "interband_onset_eV": null, "reflectance_percent": {"450 nm": 56, "550 nm": 71, "633 nm": 77, "650 nm": 78}, "permittivity_at_633_nm": {"ε1": -16, "ε2": 11}, "interband_ε2": {"0.5 eV": 126, "0.75 eV": 66, "1 eV": 43, "1.25 eV": 34, "1.5 eV": 21, "2 eV": 10, "3 eV": 6.5, "5 eV": 5.2}, "plasmonic_quality_−ε1/ε2_at_633_nm": 1.4, "colour_CIELAB": {"L*": 88, "a*": -1, "b*": 12, "C*": 12}, "sunlight_absorbed_by_an_opaque_piece_percent": 26, "daylight_through_a_10_nm_film_percent": 36, "width_of_hyperbolic_range_eV": 0.0, "absorption_of_a_small_sphere_in_water_um2_per_um3": {"400 to 700 nm": 26, "700 to 1350 nm": 2.8}, "mean_interband_ε2_from_800_to_2500_nm": 52}, "structure": {"cell": {"a": 5.482, "b": 13.308, "c": 13.083}, "sites": [["Ca", "4a", 0, 0, 0], ["Au", "8e", 0.25, 0.25, 0], ["Au", "16m", 0, 0.1046, 0.3881], ["Au", "16m", 0, 0.1622, 0.1757], ["Zn", "8d", 0.25, 0, 0.25]], "relaxed_in": "r²SCAN", "starting_structure": "a calculated one from the Alexandria database"}, "ground_state": {"method": "r²SCAN", "program": "dft", "energy_above_hull_meV_per_atom": 22, "magnetic_order": "none"}, "notes_on_the_results": {"notes": ["The free electrons' plasma energy is 5.39 eV (5.6 along a, 5.1 along b and 5.4 along c). The mean ε₁ first rises through zero at 6.53 eV, but with an ε₂ of 3.0 that is too damped to count as a plasmon. With such a loss a zero counts only if its width is under a fifth of its energy, and this one's width is 5.05 eV. The mean ε has no plasmon up to 22 eV.", "The mean ε₂ of the transitions between bands is already over 1 at 0.3 eV, the lowest energy that is looked at, so no onset is given.", "At 633 nm, depending on the polarisation, it reflects 76% along a, 75% along b and 79% along c, a contrast of 5 points by the unrounded values.", "The absorption of a small sphere of it in water has no strong, clear peak between 0.5 and 5 eV, but rises to 88 μm² per μm³ by 5 eV. The sphere's plasmon needs ε₁ near −3.5 and a small ε₂.", "From 6.36 eV to 6.81 eV, ε₁ is negative for one polarisation and positive for another. But to count as hyperbolic it has to be larger in size than ε₂ in both, and no such range is 0.05 eV wide. Within that stretch it comes nearest at 6.52 eV, where ε is −0.05 + 2.8i along a, −0.16 + 3.1i along b and 0.16 + 3.0i along c."]}, "run_times": {"this_property": ["r²SCAN single point with independent-particle optics (13 atoms, 256 k-points, 128-point k-mesh for the optics, 189 bands, k·p interpolation between the k-points): 3.0 min on 4 vCPUs (AMD EPYC)."]}}